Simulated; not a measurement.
{"formula": "MnReO4", "space_group": "P2/c", "property": "relaxed structure and formation energy", "method": {"name": "r²SCAN+U (U = 1.7 eV on Mn)", "program": "dft", "known_error": "On oxides and halides with a U in our tests, it missed measured formation enthalpies by 0.03 eV per atom and volumes by 1% on average. Its competing phases and elements may have used one too. Put on one zero, their energies agreed within 0.13 meV per atom in nine of ten, but about one magnetic run in fifty ended in another state."}, "notes": ["A learned potential took the relaxation's first steps, and DFT finished it. No distortion of lower symmetry was looked for, except any that an order of spins or orbitals brings, so the crystal may be unstable against one.", "The values with spin–orbit coupling rest on a further run, with no atom moved and the spins started along c. All the others leave it out.", "The hull is built from a list of measured and predicted phases of these elements, in the same method. Most of those were relaxed by a learned potential and then loosely by DFT, which in a few left the potential's cell as it was.", "The energies of the metals with a U, and of O₂, F₂ and Cl₂, each have a shift that is fitted to measured formation enthalpies.", "A label such as O1 counts that element's sites, in the structure's order.", "The measured crystal that matches it was made under high pressure, and may be only metastable at normal pressure.", "The formation energy is relative to Mn's fitted energy, hcp Re and O₂'s fitted energy.", "Its gap is called direct or indirect in the zone of the magnetic cell, which is twice as large as the crystal's primitive cell and folds its bands.", "The magnetic orders were compared without spin–orbit coupling, which is strong on Re, and can change which is lowest.", "r²SCAN+U can choose the wrong magnetic order, or give one to a crystal that really has none."], "caution": "Some of these results are doubtful; see the notes after them.", "values": {"formation_energy_eV_per_atom": -1.929, "energy_above_hull_meV_per_atom": 5, "band_gap_eV": 0.44, "gap_is_direct": false, "least_direct_gap_eV": 0.55, "density_g_per_cm3": 7.39, "volume_Å3_per_atom": 11.42, "magnetic_order": "antiferromagnetic", "kind_of_order_is_decided_in_this_method": true, "net_moment_μB_per_formula_unit": 0.0, "formation_energy_with_spin_orbit_eV_per_atom": -1.921, "band_gap_with_spin_orbit_eV": 0.42, "dimensions_of_bonding": 3, "is_polar": false, "nearest_neighbours_Å": {"Re–O": 1.8, "Mn–O": 2.12}, "neighbours": {"Mn": "6 O (2 at 2.12, 2 at 2.13 and 2 at 2.20 Å) [MnO₆ octahedron, angles 77 to 110°]", "Re": "6 O (2 at 1.80, 2 at 1.96 and 2 at 2.05 Å) [ReO₆ octahedron, uneven bonds, angles 75 to 102°]", "O1": "1 Re at 1.80 Å and 2 Mn at 2.13 and 2.20 Å", "O2": "2 Re at 1.96 and 2.05 Å and 1 Mn at 2.12 Å"}, "shortest_distances_of_other_pairs_Å": {"Re–Re": 3.17, "Mn–Mn": 3.22, "Mn–Re": 3.53}, "lowest_mixture_of_other_formulas": [{"formula": "MnRe2O8", "space_group": "P-3m1", "share_of_atoms": 0.458, "formation_energy_eV_per_atom": -1.958, "structure_is_from": "the Materials Project"}, {"formula": "Mn3O4", "space_group": "I4_1/amd", "share_of_atoms": 0.292, "formation_energy_eV_per_atom": -2.061}, {"formula": "ReO2", "space_group": "Pbcn", "share_of_atoms": 0.25, "formation_energy_eV_per_atom": -1.743, "structure_is_from": "the Materials Project"}], "energy_above_that_mixture_meV_per_atom": 5}, "structure": {"cell": {"a": 4.751, "b": 5.618, "c": 5.143, "beta": 93.07}, "sites": [["Mn", "2e", 0, 0.1719, 0.25], ["Re", "2f", 0.5, 0.6657, 0.25], ["O", "4g", 0.2385, 0.1338, 0.6096], ["O", "4g", 0.2934, 0.3891, 0.0647]], "relaxed_in": "r²SCAN+U (U = 1.7 eV on Mn)", "before_relaxation": {"source": "a measured one from the Crystallography Open Database", "space_group": "P2/c", "cell": {"a": 4.802, "b": 5.632, "c": 5.08, "beta": 92.76}, "sites": [["Mn", "2e", 0, 0.1811, 0.25], ["Re", "2f", 0.5, 0.6697, 0.25], ["O", "4g", 0.2405, 0.1288, 0.6119], ["O", "4g", 0.2922, 0.3944, 0.0625]]}}, "measured": ["Measured at 304 K: a = 4.802 Å, b = 5.632 Å, c = 5.080 Å and β = 92.76° (Bramnik et al., Acta Crystallographica B, 2005; COD 2100243). That crystal was made under high pressure. The relaxed volume is 0.1% smaller. In the measured cell, the relaxed fractional coordinates put every atom within 0.06 Å of its measured place.", "The measured magnetic order is antiferromagnetic (quoted by Nocerino et al., arXiv:2209.11966, 2022).", "The measured Néel temperature is 275 K, by SQUID magnetometry (Bramnik et al., Acta Crystallographica Section B Structural Science, 2005).", "A real order can be non-collinear, or repeat over a longer distance than any of the few arrangements that are calculated."], "notes_on_the_results": {"notes": ["Through its 6 O, Mn shares edges with 2 Mn, and corners with 8 Re. Through its 6 O, Re shares edges with 2 Re, and corners with 8 Mn.", "Another structure of this formula, one from the Materials Project in space group P-1, lies 5 meV per atom below the crystal, which counts as a tie, and has nearly the same volume.", "In its magnetic order, a distortion strains the crystal by up to 1.9% and shifts atoms by up to 0.08 Å, which is averaged out in the structure that is given. Before that averaging, Re has 6 O at 1.78 to 2.14 Å; Mn has 6 O at 2.10 to 2.26 Å.", "Occupations of the d shells' natural orbitals, out of 1 for each spin, with U = 1.7 eV on Mn: Mn, majority 0.99 × 3, 0.96, 0.94 and minority 0.11, 0.09, 0.04, 0.03 × 2.", "The electrons with a U may settle in several states, and this is the lowest that a search found in this cell.", "The crystal has moments on Re, which has no U, and in our tests on such compounds the gap in r²SCAN+U was typically a third of HSE06's."]}, "run_times": {"relaxation_and_ground_state": ["The learned potential PET-OMat, first guess at the structure, which DFT may not use (12 atoms): 9 s on 4 vCPUs (AMD EPYC).", "r²SCAN+U single point, 13 runs (12 atoms, spin-polarised): from 13 s to 27 s (both of those: 150 k-points, light settings) on 4 vCPUs (AMD EPYC), summing to 4.0 min.", "r²SCAN+U single point, 30 runs (spin-polarised): from 5 s (24 atoms, 24 k-points, light settings) to 37 s (24 atoms, 147 k-points) on 16 vCPUs, summing to 6.6 min.", "r²SCAN+U search for the lowest filling of the orbitals, 3 runs (spin-polarised, light settings): from 14 s (24 atoms, 12 k-points) to 53 s (12 atoms, 3×3×3 k-mesh) on 4 vCPUs (AMD EPYC), summing to 84 s.", "r²SCAN+U relaxation, 10 runs (spin-polarised): from 22 s (12 atoms, 300 k-points, 6 steps) to 2.0 min (24 atoms, 150 k-points, 18 steps) on 16 vCPUs (AMD EPYC), summing to 9.0 min.", "r²SCAN+U single point (12 atoms, 150 k-points, spin-polarised, light settings): 4.7 min on 4 vCPUs (AMD EPYC).", "r²SCAN+U single point with band energies, 4 runs (24 atoms, spin-polarised): from 13 s (50 k-points, bands at 14 k-points) to 56 s (147 k-points, bands at 246 k-points) on 16 vCPUs (AMD EPYC), summing to 2.1 min.", "r²SCAN+U+SOC single point with band energies (24 atoms, 50 k-points, bands at 14 k-points): 3.2 min on 16 vCPUs (AMD EPYC).", "Together these used 6.3 vCPU-hours."]}}